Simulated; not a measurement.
{"formula": "SrCaMgSbAs", "space_group": "Cmc2_1", "property": "orbital make-up of the electronic states", "method": {"name": "r²SCAN+rVV10, with Löwdin's projections of the states", "program": "our DFT code", "known_error": "In our tests on 61 crystals, our DFT code and VASP agreed within 0.05 eV on a centre and 1 point on a share nine times in ten, but another choice of orbitals often changes a share by 10 to 60% of itself, and typically moves a centre by 0.1 eV, or by 0.3 for an early metal's d and 0.7 for a metal's p."}, "notes": ["Our DFT code projects the states on free atoms' orbitals, made orthogonal by Löwdin's method, and our own script averages over energy, so counts and shares are approximate.", "A shell's centre is the mean energy of the middle 80% of its filled states, over all its element's atoms, and its marks are the means around their 10% and 90% points. Its count includes its share of the bonds, so a formally empty shell has one too.", "Energies are from the valence-band top, and states are counted down to −17 eV. A shell may have gaps between its marks, so its centre is a mean and needn't be a level. Weight in a distant band can pull a mark far out, and the centre too.", "The shares of the highest filled and the lowest empty state are means over any states that are degenerate with them. Those within 0.3 eV can differ, since a flatter band nearby can outweigh that state.", "The rest of the states lies in shells that aren't named, such as most elements' outer s, or in no orbital, as between the atoms. Most metals' empty p shells aren't projected on, so their neighbours' counts and shares take in part of that weight.", "The empty d shells of Sr and Ca are projected on for the shares, and not for the counts.", "The d shells of Sr and Ca are wide enough to take in part of the neighbours' states, so their weight in the filled states can be too high.", "These states are calculated without spin–orbit coupling, which would split Sb 5p.", "The remaining notes are on the crystal's structure and ground state.", "The gap in r²SCAN+rVV10 is typically 20 to 30% too narrow, by our tests.", "With spin–orbit coupling a gap in r²SCAN+rVV10 is usually too narrow, so it needn't be nearer the real one than the gap without."], "structure": {"cell": {"a": 4.494, "b": 17.094, "c": 7.605}, "sites": [["Sr", "4a", 0, 0.2106, 0], ["Ca", "4a", 0, 0.0344, 0.3557], ["Mg", "4a", 0, 0.4036, 0.1879], ["Sb", "4a", 0, 0.4348, 0.5639], ["As", "4a", 0, 0.1676, 0.5975]], "relaxed_in": "r²SCAN+rVV10", "starting_structure": "a calculated one from the Open Quantum Materials Database"}, "values": {"filled_shells": {"Sb 5s": {"electrons_per_atom": 1.8, "centre_eV": -8.48, "lower_mark_eV": -8.8, "upper_mark_eV": -6.9}, "Sb 5p": {"electrons_per_atom": 5.0, "centre_eV": -1.49, "lower_mark_eV": -3.1, "upper_mark_eV": -0.5}, "As 4s": {"electrons_per_atom": 1.8, "centre_eV": -9.83, "lower_mark_eV": -10.0, "upper_mark_eV": -8.7}, "As 4p": {"electrons_per_atom": 5.0, "centre_eV": -1.61, "lower_mark_eV": -3.0, "upper_mark_eV": -0.7}}, "shares_within_0.3_eV_of_the_valence_band_top_percent": {"Sb 5p": 58, "As 4p": 25, "Ca 3d": 7, "Sr 4d": 7, "the rest": 3}, "shares_within_0.3_eV_of_the_conduction_band_bottom_percent": {"Sr 4d": 42, "Ca 3d": 33, "As 4p": 2, "Sb 5p": 2, "As 4s": 1, "the rest": 20}, "shares_of_the_highest_filled_state_percent": {"Sb 5p": 73, "As 4p": 15, "Ca 3d": 6, "Sr 4d": 4, "the rest": 2}, "shares_of_the_lowest_empty_state_percent": {"Sr 4d": 42, "Ca 3d": 35, "As 4p": 2, "As 4s": 1, "the rest": 20}}, "ground_state": {"method": "r²SCAN+rVV10", "program": "our DFT code", "energy_above_hull_meV_per_atom": 0, "magnetic_order": "none"}, "run_times": {"this_property": ["Our DFT code, r²SCAN+rVV10 single point with density of states, 2 runs (10 atoms, 144 k-points, 1,352-point k-mesh for the density of states): 49 to 61 s each on 16 vCPUs (AMD EPYC).", "Of these, the runs added for the analysis of the shells (methods run: r²SCAN+rVV10) used 13 vCPU-minutes.", "Of these, the runs added for the analysis of the band edges (methods run: r²SCAN+rVV10) used 16 vCPU-minutes.", "A calculation may also rest on runs that weren't added for it."]}}